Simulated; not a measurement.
{"material": "amorphous Tm₀.₈Ta₀.₂O₁.₇ on 4H-SiC", "family": "amorphous insulators on GaN and silicon carbide", "design": {"channel": "4H-SiC", "host": "Tm", "guest": "Ta", "share": 0.2, "nitrogen": 0}, "what": "one cell of amorphous Tm₀.₈Ta₀.₂O₁.₇", "formula": "Ta7Tm29O61", "method": "Quenched from the melt with the learned potential PET-MAD, which also gave the vibrations, and relaxed with its cell in r²SCAN (our DFT code). The gap with vibrations is from one snapshot, so its difference from the gap at rest is noisy. A gap is at Γ. It passes over one filled level for every 20 anions, and up to as many empty ones that are spread over fewer than ten atoms. The optical permittivity is from r²SCAN in VASP.", "check_against_measurements": {"summary": "Barriers for holes were compared with 18 photoemission values from three groups, mostly of simple oxides on GaN. A change of insulator within one group's values was 0.63 eV off, against 1.03 eV for predicting no change, but among the metal oxides alone it was hardly better than predicting no change. Barriers for electrons failed the same check (1.6 eV off, no better than no change), and oxynitrides, the interface's own dipole and the other properties are unchecked.", "properties": {"barrier for holes": {"bar": "missed, with an error in a change of 0.63 eV, where 0.5 was allowed and predicting no change gives 1.03", "least_change_taken_as_resolved": "0.65 eV"}}, "failed": {"barrier for electrons": "an error in a change of 1.63 eV, against a bar of 0.50 and 1.60 for predicting no change"}}, "known_limit": "Against 12 measured cases on GaN and SiC, ten of this method's conduction edges were within about 0.8 eV, as often high as low. MgO's was about 3 eV too low, and that of an oxide of Al and Ti 1.5 eV too high. So a change in the barrier for electrons between insulators was no better than predicting none. Where our DFT code holds a lanthanide's 4f shell in the core, it uses pslibrary's PAW files with an added f projector. That projector was set by agreement with VASP, so a repeat in VASP isn't wholly independent.", "caveats": ["The learned potential treated Tm as Lu. DFT has Tm with its 4f shell in the core, so the edges leave out any 4f levels.", "By our own rule, a cell is partly crystallised if its cations' strongest Bragg peak is over half a perfect crystal's. Glassy ones have 0.15 to 0.4 of it, and some lie between.", "The hybrid's gaps of these glasses can miss those of real films by about 2 eV either way. Silica's is 9.9 eV against a measured 8.9 (Afanas'ev and Stesmans, 2000), and MgO's barriers on GaN are 2.3 eV for holes and 0.1 for electrons, against a measured 1.2 and 2.8 (Supardan and colleagues, 2019)."], "quench_ps": 13.8, "partly_crystallised": false, "density_g_cm3": 9.386, "optical_permittivity_zz": 4.074, "gap_ev": {"r2scan": 4.244, "hse06": 5.316, "dielectric_dependent_pbe0": 6.037, "dielectric_dependent_pbe0_with_vibrations": 5.569}, "cations": {"Ta": {"anions_around": 6.0, "median_bond_angstrom": 1.975}, "Tm": {"anions_around": 7.069, "median_bond_angstrom": 2.273}}, "largest_force_left_ev_angstrom": 0.026, "structure_from_learned_potential": {"lattice_angstrom": [[10.799, 0.0, 0.0], [0.0, 10.799, 0.0], [0.0, 0.0, 10.799]], "sites_fractional": [["O", 0.7574, 0.1152, 0.3687], ["Tm", 0.1728, 0.9768, 0.9275], ["O", 0.1445, 0.3374, 0.0514], ["O", 0.9296, 0.0242, 0.537], ["Tm", 0.1407, 0.095, 0.5772], ["O", 0.7391, 0.2717, 0.5691], ["O", 0.8634, 0.7477, 0.0834], ["Tm", 0.2022, 0.5118, 0.1698], ["O", 0.9922, 0.2408, 0.6106], ["O", 0.463, 0.1898, 0.5241], ["O", 0.5278, 0.0327, 0.3049], ["O", 0.8276, 0.6751, 0.8545], ["O", 0.7015, 0.8461, 0.3585], ["O", 0.9366, 0.9865, 0.968], ["Ta", 0.0899, 0.6687, 0.4075], ["Tm", 0.4457, 0.079, 0.0914], ["O", 0.0502, 0.7833, 0.5384], ["O", 0.1068, 0.8014, 0.0323], ["Tm", 0.204, 0.8276, 0.671], ["Tm", 0.7717, 0.2683, 0.2286], ["O", 0.6727, 0.1263, 0.1237], ["O", 0.625, 0.6452, 0.0592], ["Tm", 0.5614, 0.4588, 0.1202], ["Tm", 0.6581, 0.4482, 0.4568], ["Tm", 0.4615, 0.9177, 0.7796], ["O", 0.2371, 0.2683, 0.5265], ["O", 0.3892, 0.8517, 0.1189], ["O", 0.22, 0.5635, 0.9514], ["O", 0.3678, 0.5178, 0.6742], ["O", 0.6494, 0.882, 0.1081], ["O", 0.5711, 0.9669, 0.6149], ["O", 0.5774, 0.6054, 0.5587], ["Tm", 0.5345, 0.7379, 0.2237], ["Ta", 0.9528, 0.3708, 0.0239], ["O", 0.4408, 0.2839, 0.1125], ["Tm", 0.2428, 0.8913, 0.2569], ["Tm", 0.0841, 0.3784, 0.4537], ["O", 0.2964, 0.8357, 0.8606], ["O", 0.5266, 0.332, 0.7156], ["Tm", 0.3231, 0.3242, 0.949], ["Tm", 0.3819, 0.6756, 0.975], ["O", 0.8021, 0.8148, 0.6079], ["O", 0.0372, 0.804, 0.2825], ["O", 0.4732, 0.4806, 0.9325], ["O", 0.8307, 0.2866, 0.9217], ["Tm", 0.8845, 0.9527, 0.7281], ["Tm", 0.4097, 0.9887, 0.4892], ["O", 0.892, 0.6569, 0.4232], ["O", 0.4589, 0.7987, 0.3958], ["O", 0.7339, 0.9092, 0.8672], ["Tm", 0.8685, 0.3461, 0.7303], ["Tm", 0.8946, 0.6381, 0.6477], ["Tm", 0.1386, 0.1952, 0.2039], ["O", 0.4367, 0.4254, 0.4647], ["O", 0.8592, 0.3565, 0.3881], ["Tm", 0.8943, 0.8657, 0.4235], ["O", 0.2416, 0.6879, 0.3171], ["Ta", 0.7104, 0.7585, 0.9523], ["Tm", 0.4127, 0.2667, 0.3273], ["O", 0.2634, 0.3238, 0.7586], ["Tm", 0.5608, 0.5333, 0.755], ["O", 0.551, 0.084, 0.8725], ["Tm", 0.6082, 0.1547, 0.6726], ["Ta", 0.6839, 0.99, 0.2481], ["O", 0.0007, 0.4723, 0.6181], ["Tm", 0.1626, 0.5042, 0.7375], ["Ta", 0.8756, 0.1913, 0.4821], ["O", 0.8715, 0.9693, 0.2369], ["Ta", 0.9734, 0.896, 0.1125], ["Tm", 0.6169, 0.7931, 0.5333], ["Tm", 0.8508, 0.5899, 0.2318], ["O", 0.7927, 0.1221, 0.7459], ["O", 0.7912, 0.4304, 0.1152], ["O", 0.1169, 0.0036, 0.1407], ["O", 0.5994, 0.34, 0.2947], ["Tm", 0.0196, 0.6518, 0.9417], ["O", 0.0349, 0.1896, 0.3824], ["O", 0.9482, 0.2334, 0.1351], ["Tm", 0.3834, 0.6267, 0.4933], ["O", 0.0828, 0.9771, 0.7446], ["O", 0.3926, 0.7843, 0.6223], ["O", 0.2951, 0.1209, 0.9716], ["O", 0.404, 0.5808, 0.1612], ["Ta", 0.3781, 0.3377, 0.616], ["O", 0.6583, 0.5805, 0.2968], ["O", 0.2174, 0.9554, 0.4512], ["O", 0.0008, 0.5308, 0.0961], ["O", 0.1888, 0.5715, 0.5231], ["O", 0.7508, 0.4983, 0.6859], ["O", 0.3152, 0.0181, 0.6703], ["O", 0.5557, 0.7334, 0.8474], ["Tm", 0.743, 0.0982, 0.9379], ["O", 0.2322, 0.357, 0.2899], ["O", 0.3129, 0.0989, 0.2517], ["O", 0.0756, 0.685, 0.7555], ["O", 0.048, 0.5231, 0.315], ["O", 1.0, 0.446, 0.8634]]}, "structure_after_r2scan": {"lattice_angstrom": [[10.652, -0.056, -0.151], [-0.056, 10.987, 0.201], [-0.151, 0.201, 10.802]], "sites_fractional": [["O", 0.7645, 0.1086, 0.3678], ["Tm", 0.2003, 0.9621, 0.9397], ["O", 0.1345, 0.3356, 0.0527], ["O", 0.936, 0.0202, 0.5469], ["Tm", 0.1453, 0.0958, 0.5877], ["O", 0.7442, 0.2735, 0.564], ["O", 0.8584, 0.7429, 0.0877], ["Tm", 0.1979, 0.514, 0.1701], ["O", 0.9983, 0.2389, 0.6134], ["O", 0.4621, 0.1959, 0.5229], ["O", 0.5353, 0.0254, 0.3065], ["O", 0.838, 0.6981, 0.8506], ["O", 0.7029, 0.8425, 0.3542], ["O", 0.9126, 0.9718, 0.9668], ["Ta", 0.086, 0.6625, 0.4085], ["Tm", 0.4401, 0.0866, 0.116], ["O", 0.0547, 0.7729, 0.5377], ["O", 0.1056, 0.7992, 0.0315], ["Tm", 0.2113, 0.8309, 0.6687], ["Tm", 0.7646, 0.2688, 0.2317], ["O", 0.6655, 0.1292, 0.1227], ["O", 0.6092, 0.6581, 0.0528], ["Tm", 0.5605, 0.466, 0.1275], ["Tm", 0.6578, 0.4529, 0.4584], ["Tm", 0.4818, 0.915, 0.7775], ["O", 0.2392, 0.27, 0.5265], ["O", 0.3791, 0.8852, 0.1247], ["O", 0.2226, 0.5514, 0.9483], ["O", 0.3714, 0.5167, 0.6748], ["O", 0.6519, 0.8869, 0.1021], ["O", 0.575, 0.9716, 0.6054], ["O", 0.5811, 0.6089, 0.5533], ["Tm", 0.5289, 0.7488, 0.2185], ["Ta", 0.946, 0.3715, 0.0226], ["O", 0.4301, 0.2962, 0.1252], ["Tm", 0.2422, 0.8873, 0.2703], ["Tm", 0.0786, 0.3766, 0.4506], ["O", 0.3153, 0.8281, 0.861], ["O", 0.5364, 0.3346, 0.7085], ["Tm", 0.3159, 0.3272, 0.9556], ["Tm", 0.3927, 0.6567, 0.9589], ["O", 0.8053, 0.8142, 0.6045], ["O", 0.0375, 0.8013, 0.2823], ["O", 0.4773, 0.4761, 0.9319], ["O", 0.8258, 0.2845, 0.9195], ["Tm", 0.8838, 0.9464, 0.737], ["Tm", 0.409, 0.0014, 0.4818], ["O", 0.8902, 0.6548, 0.4234], ["O", 0.4495, 0.8042, 0.3876], ["O", 0.7021, 0.9099, 0.8547], ["Tm", 0.8713, 0.3418, 0.727], ["Tm", 0.8964, 0.6382, 0.6464], ["Tm", 0.1308, 0.1903, 0.2064], ["O", 0.4359, 0.4332, 0.4651], ["O", 0.8667, 0.3495, 0.3855], ["Tm", 0.9013, 0.8675, 0.4271], ["O", 0.2407, 0.6851, 0.3202], ["Ta", 0.712, 0.7638, 0.951], ["Tm", 0.4034, 0.2807, 0.3358], ["O", 0.2666, 0.3237, 0.7595], ["Tm", 0.569, 0.531, 0.7521], ["O", 0.552, 0.0932, 0.854], ["Tm", 0.6101, 0.1567, 0.6668], ["Ta", 0.6907, 0.9885, 0.245], ["O", 0.9971, 0.4701, 0.6151], ["Tm", 0.1628, 0.5014, 0.7325], ["Ta", 0.8794, 0.1849, 0.4865], ["O", 0.8774, 0.9686, 0.2347], ["Ta", 0.9729, 0.8902, 0.1124], ["Tm", 0.6139, 0.7977, 0.5305], ["Tm", 0.8499, 0.5878, 0.2299], ["O", 0.7998, 0.1187, 0.7461], ["O", 0.7815, 0.4312, 0.1117], ["O", 0.1171, 0.9999, 0.1391], ["O", 0.5973, 0.3447, 0.3011], ["Tm", 0.0262, 0.6502, 0.9362], ["O", 0.0363, 0.1839, 0.3878], ["O", 0.939, 0.2345, 0.1386], ["Tm", 0.3815, 0.6298, 0.4921], ["O", 0.0896, 0.9679, 0.7588], ["O", 0.3982, 0.7827, 0.6195], ["O", 0.2925, 0.1284, 0.9854], ["O", 0.3981, 0.59, 0.1547], ["Ta", 0.3795, 0.3423, 0.6188], ["O", 0.6538, 0.5812, 0.2892], ["O", 0.2115, 0.9522, 0.4634], ["O", 0.9962, 0.5298, 0.0913], ["O", 0.1886, 0.559, 0.5199], ["O", 0.7552, 0.4971, 0.6872], ["O", 0.3234, 0.0157, 0.6714], ["O", 0.5655, 0.7197, 0.8326], ["Tm", 0.737, 0.0962, 0.9366], ["O", 0.2197, 0.3584, 0.289], ["O", 0.3128, 0.103, 0.2768], ["O", 0.0841, 0.6784, 0.7513], ["O", 0.0417, 0.5253, 0.3114], ["O", 0.9959, 0.4476, 0.8616]]}, "run_times": ["r²SCAN and HSE06 on the channel's crystal in our DFT code (8 atoms): 8 s on 16 vCPUs (Intel Xeon).", "melt, quench and vibrations of the glass with PET-MAD, 6 runs (97 atoms): 732 to 1,465 s each on 4 vCPUs (AMD EPYC, Intel Xeon).", "r²SCAN relaxation of the glass in our DFT code, 6 runs (97 atoms): 130 to 481 s each on 16 vCPUs (AMD EPYC, Intel Xeon).", "levels of the glass in our DFT code, once with HSE06 and twice with dielectric-dependent PBE0, 6 runs (97 atoms): 181 to 296 s each on 16 vCPUs (AMD EPYC).", "melt and quench of the insulator on the channel with PET-MAD, 10 runs (272 atoms): 606 to 1,728 s each on 16 vCPUs (AMD EPYC, Intel Xeon).", "r²SCAN relaxation of the stack in our DFT code, 10 runs (368 atoms): 291 to 757 s each on 16 vCPUs (Intel Xeon)."]}